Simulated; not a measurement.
{"formula": "Ti5MoZn2", "space_group": "I4/mmm", "property": "relaxed structure and formation energy", "method": {"name": "r²SCAN", "program": "dft", "known_error": "On alloys and other crystals with few anions or none in our tests, it missed measured formation enthalpies by 0.05 eV per atom and volumes by 1.5% on average. Its competing phases and elements may have used any of our builds. Put on one zero, their energies agreed within 0.13 meV per atom in nine of ten, but about one magnetic run in fifty ended in another state."}, "notes": ["A learned potential took the relaxation's first steps, and DFT finished it. No distortion of lower symmetry was looked for, except any that an order of spins or orbitals brings, so the crystal may be unstable against one.", "The hull is built from a list of measured and predicted phases of these elements, in the same method. Most of those were relaxed by a learned potential and then loosely by DFT, which in a few left the potential's cell as it was.", "In our tests the cohesive energies of 22 transition metals missed by 0.4 eV per atom on average, and a compound carries its elements' errors in proportion.", "The states at the Fermi level are averaged over about 0.1 eV.", "A label such as Ti1 counts that element's sites, in the structure's order.", "The formation energy is relative to ω-Ti (lower in r²SCAN than its usual form), bcc Mo and hcp Zn.", "Our list of phases has no other structure of this formula, so none was compared.", "r²SCAN can give a metal moments that are too large, or that the real one lacks, and can choose the wrong order."], "values": {"formation_energy_eV_per_atom": -0.14, "energy_above_hull_meV_per_atom": 35, "cohesive_energy_eV_per_atom": 4.14, "band_gap_eV": 0.0, "states_at_fermi_level_per_eV_per_atom": 0.88, "unenhanced_sommerfeld_coefficient_mJ_per_K2_per_mol_of_atoms": 2.07, "density_g_per_cm3": 6.04, "volume_Å3_per_atom": 16.03, "magnetic_order": "ferromagnetic", "kind_of_order_is_decided_in_this_method": true, "net_moment_μB_per_formula_unit": 3.1, "dimensions_of_bonding": 3, "is_polar": false, "nearest_neighbours_Å": {"Ti–Mo": 2.74, "Ti–Ti": 2.74, "Ti–Zn": 2.76}, "neighbours": {"Ti1": "8 Ti at 2.74 Å, 2 Zn at 3.05 Å and 4 Mo at 3.24 Å", "Ti2": "8 Ti at 2.74 to 3.24 Å, 2 Mo at 2.74 Å and 4 Zn (2 at 2.76 and 2 at 2.77 Å)", "Mo": "12 Ti (8 at 2.74 and 4 at 3.24 Å) and 2 Zn at 3.06 Å", "Zn": "9 Ti (4 at 2.76, 4 at 2.77 and 1 at 3.05 Å), 1 Mo at 3.06 Å and 4 Zn at 3.24 Å"}, "lowest_mixture_of_other_formulas": [{"formula": "Ti2MoZn", "space_group": "P4/mmm", "share_of_atoms": 0.5, "formation_energy_eV_per_atom": -0.214, "structure_is_from": "OQMD"}, {"formula": "Ti2Zn", "space_group": "I4/mmm", "share_of_atoms": 0.375, "formation_energy_eV_per_atom": -0.18, "structure_is_from": "the Materials Project"}, {"formula": "Ti", "share_of_atoms": 0.125}], "energy_above_that_mixture_meV_per_atom": 35}, "structure": {"cell": {"a": 4.58, "c": 12.224}, "sites": [["Ti", "2a", 0, 0, 0], ["Ti", "8g", 0, 0.5, 0.1238], ["Mo", "2b", 0, 0, 0.5], ["Zn", "4e", 0, 0, 0.2494]], "relaxed_in": "r²SCAN", "before_relaxation": {"source": "a calculated one from the Alexandria database", "space_group": "I4/mmm", "cell": {"a": 4.588, "c": 12.232}, "sites": [["Ti", "2a", 0, 0, 0], ["Ti", "8g", 0, 0.5, 0.1214], ["Mo", "2b", 0, 0, 0.5], ["Zn", "4e", 0, 0, 0.2482]]}}, "run_times": {"relaxation_and_ground_state": ["The learned potential PET-MAD, first guess at the structure, which DFT may not use (8 atoms): 13 s on 4 vCPUs (AMD EPYC).", "r²SCAN single point, 9 runs: from 6 s (8 atoms, 243 k-points, light settings) to 21 s (8 atoms, 800 k-points, spin-polarised) on 4 vCPUs (AMD EPYC), summing to 1.9 min.", "r²SCAN single point, 7 runs (spin-polarised): from 10 s (16 atoms, 128 k-points, light settings) to 2.3 min (32 atoms, 256 k-points) on 16 vCPUs (AMD EPYC), summing to 5.0 min.", "r²SCAN relaxation, 4 runs (spin-polarised): from 22 s (8 atoms, 288 k-points, 7 steps) to 2.2 min (32 atoms, 90 k-points, 5 steps) on 16 vCPUs (AMD EPYC), summing to 3.4 min.", "r²SCAN single point with band energies (8 atoms, 1,024 k-points, bands at 153 k-points, spin-polarised): 15 s on 16 vCPUs (AMD EPYC).", "Together these used 2.5 vCPU-hours."]}}